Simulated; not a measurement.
{"formula": "FeGa2SnO6", "space_group": "P1", "property": "refractive index and optical absorption", "method": {"name": "r²SCAN+U by independent particles, moved to HSE06's gap, without excitons, local fields, phonons or spin–orbit coupling", "program": "dft", "known_error": "We have no test on magnets, and in our tests on 54 other crystals with direct gaps over 1.2 eV, it missed the refractive index measured below the gap by 3% on average."}, "notes": ["Those differ slightly, which adds to the error of any difference between the runs, and can by itself fail a check.", "In a magnet one shift for all transitions is crude, and those within an ion's own shell, which colour many such crystals, are missing.", "The onsets share the error of HSE06's gap. In our tests on 44 magnetic insulators of 3d metals, HSE06 missed the measured gap, mostly an edge of absorption, by 0.7 eV on average, and was usually too wide.", "The remaining notes are on the crystal's structure and ground state.", "In our tests on oxides, the gap in r²SCAN with a U missed measured ones by 0.5 eV on average, and was about as often too wide as too narrow.", "r²SCAN+U can choose the wrong magnetic order, or give one to a crystal that really has none."], "caution": "Some of these results are doubtful; see the notes after them.", "values": {"refractive_index_at_long_wavelengths": 2.01, "electronic_permittivity": 4.06, "refractive_index_at_589_nm": 2.06, "refractive_index_at_589_nm_by_polarisation": {"nearly perpendicular to the ab plane": 2.04, "at 10° from a": 2.08, "at 24° from b": 2.08}, "birefringence_at_long_wavelengths": 0.037, "birefringence_at_589_nm": 0.044, "abbe_number": null, "onset_of_direct_absorption_at_1_per_μm_eV": 3.25, "onset_above_band_gap_eV": 2.1, "onset_of_direct_absorption_at_10_per_μm_eV": 4.5, "direct_absorption_at_589_nm_per_μm": 0.17, "efficiency_of_an_ideal_solar_cell_0.5_μm_thick_by_direct_absorption_percent": 5.1}, "structure": {"cell": {"a": 5.134, "b": 5.171, "c": 5.454, "alpha": 117.47, "beta": 90.78, "gamma": 119.6}, "sites": [["Fe", "1a", 0, 0, 0], ["Ga", "1a", 0.2194, 0.4337, 0.6461], ["Ga", "1a", 0.7201, 0.4366, 0.1453], ["Sn", "1a", 0.5096, 0.0122, 0.5159], ["O", "1a", 0.1001, 0.5277, 0.3406], ["O", "1a", 0.3372, 0.2508, 0.8301], ["O", "1a", 0.4271, 0.24, 0.3302], ["O", "1a", 0.5888, 0.9072, 0.8305], ["O", "1a", 0.8188, 0.9097, 0.3389], ["O", "1a", 0.9246, 0.4998, 0.8301]], "relaxed_in": "r²SCAN+U (U = 2.5 eV on Fe)", "starting_structure": "a calculated one from the Alexandria database"}, "ground_state": {"method": "r²SCAN+U", "program": "dft", "energy_above_hull_meV_per_atom": 63, "magnetic_order": "ferromagnetic", "kind_of_order_is_decided_in_this_method": false}, "notes_on_the_results": {"notes": ["Every transition is moved up by 0.46 eV, which makes the least direct gap 1.27 eV, as in HSE06. The band gap in HSE06 is 1.15 eV, and without a phonon or the flip of a spin nothing is absorbed between the two.", "The transition across r²SCAN+U's least direct gap, at Γ, is weak: its Kane energy 2|p|²/m is 0.07 eV, as a mean over polarisations. The first transition at that point whose mean Kane energy is 1 eV or more lies 2.39 eV higher.", "Direct absorption that is under 1 per μm, but can still matter in a thick piece, begins at the least direct gap of 1.27 eV.", "Some polarisation reaches 1 per μm at 2.95 eV, and at 3.57 eV all of them do, a spread of 0.62 eV. The first polarisation lies at 24° from b and the last at 37° from a, 68° apart.", "Light of 589 nm lies above the direct gap, so the index there is the real part of a complex one, which we haven't tested and which can change fast with the wavelength. The mean index rises by 0.0403 from 656 to 486 nm, for an Abbe number of 26.4, which doesn't count, since the crystal absorbs at or near those wavelengths.", "Sunlight (AM1.5G) offers 42.4 mA/cm² above the band gap of 1.15 eV, of which a film 500 nm thick on a mirror, with no reflection at its front, absorbs 6.9 by direct transitions. With only the radiative loss of a perfect absorber with that gap, a film's efficiency would be 5.1%.", "The remaining notes are on the crystal's structure and ground state.", "The magnetic order is undecided, since the lowest states are too close to rank with confidence.", "The gap depends on the order: in r²SCAN+U and on the same k-points, another state, with opposed spins and no net moment, has a gap that is 0.07 eV wider."]}, "run_times": {"this_property": ["HSE06 single point with band energies (10 atoms, 4×4×4 k-mesh, bands at 1 k-point, spin-polarised): 45 s on 16 vCPUs (AMD EPYC).", "PBEsol+U single point, 2 runs (10 atoms, 3×3×3 k-mesh, spin-polarised): 8 to 11 s each on 4 vCPUs (AMD EPYC).", "PBEsol+U search for the lowest filling of the orbitals (10 atoms, 3×3×3 k-mesh, spin-polarised, light settings): 22 s on 4 vCPUs (AMD EPYC).", "HSE06 single point with band energies (10 atoms, 4×4×4 k-mesh, bands at 1 k-point, spin-polarised): 4.2 min on 16 vCPUs (AMD EPYC).", "r²SCAN+U single point with independent-particle optics, 2 runs (10 atoms, 384 k-points, spin-polarised): 77 s (1 k-point for the optics, 18 empty bands) and 8.8 min (31 empty bands) on 16 vCPUs (AMD EPYC).", "Together these used 4.0 vCPU-hours."]}}